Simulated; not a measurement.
{"formula": "K2Ag4S3", "space_group": "C2/m", "property": "relaxed structure and formation energy", "method": {"name": "r²SCAN", "program": "dft", "known_error": "On compounds other than oxides and halides in our tests, it missed measured formation enthalpies by 0.06 eV per atom and volumes by 1.6% on average. Its competing phases and elements may have used any of our builds. Put on one zero, their energies agreed within 0.13 meV per atom in nine of ten, but about one magnetic run in fifty ended in another state."}, "notes": ["A learned potential took the relaxation's first steps, and DFT finished it. No distortion of lower symmetry was looked for, except any that an order of spins or orbitals brings, so the crystal may be unstable against one.", "The hull is built from a list of measured and predicted phases of these elements, in the same method. Most of those were relaxed by a learned potential and then loosely by DFT, which in a few left the potential's cell as it was.", "In our tests the cohesive energies of 22 transition metals missed by 0.4 eV per atom on average, and a compound carries its elements' errors in proportion.", "A label such as K1 counts that element's sites, in the structure's order.", "The formation energy is relative to bcc K, fcc Ag and orthorhombic S₈.", "Our list of phases has no other structure of this formula, so none was compared.", "r²SCAN puts Cu's and Ag's filled d levels too high, so such a compound's gap is typically 0.6 to 1.1 eV too narrow, and can close."], "caution": "Some of these results are doubtful; see the notes after them.", "structure": {"cell": {"a": 17.573, "b": 4.265, "c": 11.586, "beta": 108.25}, "sites": [["K", "4i", 0.1679, 0, 0.3404], ["K", "4i", 0.3134, 0, 0.1587], ["Ag", "4i", 0.092, 0, 0.0111], ["Ag", "4i", 0.0888, 0, 0.5848], ["Ag", "4i", 0.4777, 0, 0.8677], ["Ag", "4i", 0.4868, 0, 0.6223], ["S", "4i", 0.0332, 0, 0.7753], ["S", "4i", 0.3378, 0, 0.886], ["S", "4i", 0.354, 0, 0.4595]], "relaxed_in": "r²SCAN", "before_relaxation": {"source": "a measured one from the Crystallography Open Database", "space_group": "C2/m", "cell": {"a": 17.36, "b": 4.296, "c": 11.603, "beta": 108.32}, "sites": [["K", "4i", 0.168, 0, 0.34], ["K", "4i", 0.313, 0, 0.158], ["Ag", "4i", 0.0946, 0, 0.0129], ["Ag", "4i", 0.0945, 0, 0.5916], ["Ag", "4i", 0.4796, 0, 0.8666], ["Ag", "4i", 0.4894, 0, 0.6218], ["S", "4i", 0.034, 0, 0.78], ["S", "4i", 0.34, 0, 0.887], ["S", "4i", 0.355, 0, 0.458]]}}, "values": {"formation_energy_eV_per_atom": -0.61, "energy_above_hull_meV_per_atom": 0, "cohesive_energy_eV_per_atom": 3.06, "band_gap_eV": 0.38, "gap_is_direct": true, "least_direct_gap_eV": 0.38, "density_g_per_cm3": 4.88, "volume_Å3_per_atom": 22.9, "magnetic_order": "none", "dimensions_of_bonding": 3, "is_polar": false, "nearest_neighbours_Å": {"Ag–S": 2.48, "K–S": 3.13}, "neighbours": {"K1": "6 S (1 at 3.13, 2 at 3.26 and 3 at 3.36 Å) [KS₆ octahedron, angles 79 to 99°]", "K2": "6 S (3 at 3.32 and 3 at 3.33 Å) [KS₆ octahedron, angles 80 to 101°]", "Ag1": "3 S (2 at 2.56 and 1 at 2.60 Å) and 5 Ag (2 at 3.02, 2 at 3.04 and 1 at 3.16 Å)", "Ag2": "3 S (2 at 2.48 and 1 at 2.68 Å) and 5 Ag (2 at 2.90, 1 at 3.12 and 2 at 3.17 Å)", "Ag3 and Ag4": "3 S at 2.50 to 2.73 Å and 6 Ag at 2.90 to 3.17 Å [more S from 3.22 Å]", "S1": "6 Ag at 2.60 to 2.73 Å and 3 K (2 at 3.33 and 1 at 3.36 Å)", "S2": "3 Ag (1 at 2.53 and 2 at 2.56 Å) and 5 K (3 at 3.32 and 2 at 3.36 Å) [SAg₃K₅ square antiprism]", "S3": "3 Ag (2 at 2.48 and 1 at 2.50 Å) and 4 K (1 at 3.13, 2 at 3.26 and 1 at 3.33 Å)"}, "shortest_distances_of_other_pairs_Å": {"K–Ag": 3.52, "K–K": 3.79}, "lowest_mixture_of_other_formulas": [{"formula": "KAgS", "space_group": "Pnma", "share_of_atoms": 0.5, "formation_energy_eV_per_atom": -0.81, "structure_is_by_analogy": true}, {"formula": "KAg5S3", "space_group": "P-62c", "share_of_atoms": 0.5, "formation_energy_eV_per_atom": -0.406, "structure_is_from": "the Materials Project"}], "energy_above_that_mixture_meV_per_atom": -2}, "measured": ["Measured at an unlisted temperature: a = 17.360 Å, b = 4.296 Å, c = 11.603 Å and β = 108.32° (Bronger and Burschka, Zeitschrift für anorganische und allgemeine Chemie, 1976; COD 1509882). The relaxed volume is 0.4% larger. In the measured cell, the relaxed fractional coordinates put every atom within 0.11 Å of its measured place.", "Measured: volume 22.82 Å³/atom (diffraction)."], "notes_on_the_results": {"notes": ["With a gap as narrow as this crystal's, r²SCAN can put the wrong valley lowest, as it does in Ge.", "Through their 3 S, Ag1 and Ag2 each share corners with 9 Ag (Ag–S–Ag 65 to 138°). Through their 3 S, Ag3 and Ag4 each share an edge with 1 Ag, and corners with 10 Ag (Ag–S–Ag 65 to 143°). That count leaves out K.", "The relaxed crystal is itself among the listed phases, one from the Materials Project, and the Materials Project or the COD lists a sample in its space group.", "No moments survive from a start with parallel spins.", "The band gap is direct, at Γ."]}, "run_times": {"relaxation_and_ground_state": ["r²SCAN single point, 4 runs (18 atoms): from 9 s (36 k-points, spin-polarised, light settings) to 21 s (192 k-points) on 16 vCPUs (AMD EPYC), summing to 56 s.", "r²SCAN single point (18 atoms, 36 k-points, light settings): 15 s on 4 vCPUs (AMD EPYC).", "r²SCAN relaxation (18 atoms, 60 k-points, 5 steps): 14 s on 16 vCPUs (AMD EPYC).", "r²SCAN single point with band energies (18 atoms, 60 k-points, bands at 114 k-points): 21 s on 16 vCPUs (AMD EPYC).", "r²SCAN single point with band energies (18 atoms, 60 k-points, bands at 5 k-points): 25 s on 4 vCPUs (AMD EPYC).", "Together these used 27 vCPU-minutes."]}}